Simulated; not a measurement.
{"formula": "Y2MgS4", "space_group": "Pnma", "property": "elastic stiffness", "method": {"name": "r²SCAN, from the stresses under strains of about 1% with the atoms relaxed, at 0 K", "program": "dft", "known_error": "In our tests of r²SCAN on semiconductors and insulators without moments, the bulk modulus was typically 6% from the measured one (167 crystals), and the shear modulus 4%, mostly too high (57)."}, "notes": ["The constants are the independent ones, in Voigt's notation, with x along a and y in the plane of a and b.", "The first three moduli are a polycrystal's, as Hill's means of Reuss's and Voigt's bounds, and they give the sound speeds and the Debye temperature. The hydrostatic bulk modulus is a single crystal's, in the limit of zero pressure. The minimum conductivity is Cahill's estimate of what vibrations alone would carry in the same solid fully disordered, at high temperature, and isn't the crystal's.", "An elastically stable crystal can still have unstable vibrations.", "The remaining notes are on the crystal's structure and ground state.", "The gap in r²SCAN is typically 20 to 30% too narrow, by our tests."], "caution": "The crystal's structure or ground state is in some doubt; see the notes after the results.", "values": {"bulk_modulus_GPa": 66.5, "shear_modulus_GPa": 28.0, "young_modulus_GPa": 73.7, "poisson_ratio": 0.32, "elastically_stable": true, "elastic_constants_GPa": {"C11": 91.4, "C12": 45.3, "C13": 48.0, "C22": 105, "C23": 48.7, "C33": 123, "C44": 25.1, "C55": 28.4, "C66": 28.3}, "density_g_per_cm3": 3.17, "hydrostatic_bulk_modulus_GPa": 65.9, "bulk_modulus_bounds_GPa": [65.9, 67.0], "shear_modulus_bounds_GPa": [27.8, 28.2], "universal_anisotropy_index": 0.08, "bulk_over_shear_modulus": 2.37, "young_moduli_along_x_y_z_GPa": [64.6, 76.3, 90.1], "linear_compressibilities_along_x_y_z_per_TPa": [6.57, 5.02, 3.58], "longitudinal_sound_speed_km_per_s": 5.72, "transverse_sound_speed_km_per_s": 2.97, "mean_sound_speed_km_per_s": 3.33, "debye_temperature_K": 340, "minimum_lattice_thermal_conductivity_W_per_m_K": 0.77}, "measured": ["Measured: density 3.62 g/cm³ (α, Yb3S4 type, low-temperature modification, direct density measurement).", "Measured: density 3.64 g/cm³ (α, Yb3S4 type, low-temperature modification, X-ray)."], "structure": {"cell": {"a": 13.47, "b": 7.884, "c": 6.515}, "sites": [["Y", "4a", 0, 0, 0], ["Y", "4c", 0.2312, 0.25, 0.4924], ["Mg", "4c", 0.404, 0.25, 0.9204], ["S", "4c", 0.0692, 0.25, 0.7439], ["S", "4c", 0.4096, 0.25, 0.2864], ["S", "8d", 0.1701, 0.5099, 0.237]], "relaxed_in": "r²SCAN", "starting_structure": "a calculated one from the Materials Project"}, "ground_state": {"method": "r²SCAN", "program": "dft", "energy_above_hull_meV_per_atom": 23, "magnetic_order": "none"}, "notes_on_the_results": {"notes": ["The remaining notes are on the crystal's structure and ground state.", "Another structure of this formula, one from the Materials Project in space group Fd-3m, lies 12 meV per atom below the crystal."]}, "run_times": {"this_property": ["r²SCAN relaxation in a fixed cell for the elastic constants, 7 runs (28 atoms, 36 k-points): from 11 s (2 steps) to 58 s (4 steps) on 16 vCPUs (Intel Xeon), summing to 4.8 min."]}}